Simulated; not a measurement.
{"formula": "Ba2ZrS4", "space_group": "I4/mmm", "property": "relaxed structure and ground state", "method": {"name": "vdW-DF-cx", "program": "VASP 6.6.1", "in_general": "The crystal is relaxed with density functional theory in VASP, a plane-wave PAW code, using vdW-DF-cx, a nonlocal van der Waals functional, with spin. DFT starts from a learned potential's guess (PET-MAD or PET-OMat) where that lies near the starting structure, and from the starting structure too where the guess goes far. A few collinear magnetic orders are tried wherever a moment survives, and the relaxation keeps the starting symmetry unless such an order lowers it. All this is at 0 K, for perfectly ordered crystals, without zero-point energy, spin–orbit coupling or a Hubbard U. VASP gives the energies, forces and stresses, and our own optimiser moves the atoms and the cell, with the stress corrected for the finite cutoff."}, "structure": {"cell": {"a": 4.934, "c": 15.639}, "sites": [["Ba", "4e", 0, 0, 0.359], ["Zr", "2a", 0, 0, 0], ["S", "4c", 0, 0.5, 0], ["S", "4e", 0, 0, 0.1642]], "relaxed_in": "vdW-DF-cx", "starting_structure": "a calculated one from the Materials Project", "before_relaxation": {"space_group": "I4/mmm", "cell": {"a": 4.989, "c": 15.881}, "sites": [["Ba", "4e", 0, 0, 0.3582], ["Zr", "2a", 0, 0, 0], ["S", "4c", 0, 0.5, 0], ["S", "4e", 0, 0, 0.1627]]}}, "values": {"volume_Å3_per_atom": 27.2, "density_g_per_cm3": 4.31, "formation_energy_eV_per_atom": -2.042, "band_gap_eV": 0.53, "least_direct_gap_eV": 0.64, "magnetic_order": "none"}, "notes_on_the_results": {"notes": ["Relaxed Ba₂ZrS₄: space group I4/mmm, 7 atoms in the primitive cell, 27.20 Å³ per atom, 4.31 g/cm³", "Neighbours: Ba has 9 S (1 at 3.05, 4 at 3.31 and 4 at 3.51 Å). Zr has 6 S (4 at 2.47 and 2 at 2.57 Å) [ZrS₆ octahedron]. S1 has 2 Zr at 2.47 Å (180° apart) and 4 Ba at 3.31 Å. S2 has 1 Zr at 2.57 Å and 5 Ba (1 at 3.05 and 4 at 3.51 Å).", "Formation energy: −2.042 eV per atom, from bcc Ba (space group Im-3m), hcp Zr (space group P6_3/mmc) and orthorhombic S₈ (space group Fddd).", "Magnetism: no moments survive from a start with parallel spins.", "Band gap (vdW-DF-cx): 0.53 eV, indirect, from the zone-boundary point k = (0.5, 0.5, 0) to Γ. The least direct gap is 0.64 eV, at Γ. Here k is in the reciprocal axes of the conventional cell."]}, "run_times": {"this_calculation": ["VASP, vdW-DF-cx single point, 3 runs (7 atoms): from 37 s (32 k-points, spin-polarised, light settings) to 55 s (144 k-points) on 16 vCPUs (AMD EPYC), summing to 2.4 min.", "The learned potential PET-OMat, finite-difference Hessian to precondition DFT's relaxation (7 atoms): 7 s on 4 vCPUs (Intel Xeon).", "VASP, vdW-DF-cx relaxation (7 atoms, 75 k-points, 4 steps): 1.9 min on 16 vCPUs (AMD EPYC).", "VASP, vdW-DF-cx single point with band energies (7 atoms, 100 k-points, bands at 73 k-points): 88 s on 16 vCPUs (AMD EPYC).", "Together these used 93 vCPU-minutes."]}}